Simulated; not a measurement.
{"formula": "ZrIrSn", "space_group": "P-62m", "property": "relaxed structure and formation energy", "method": {"name": "r²SCAN", "program": "dft", "known_error": "On alloys and other crystals with few anions or none in our tests, it missed measured formation enthalpies by 0.05 eV per atom and volumes by 1.5% on average. Its competing phases and elements may have used one too. Put on one zero, their energies agreed within 0.13 meV per atom in nine of ten, but about one magnetic run in fifty ended in another state."}, "notes": ["A learned potential took the relaxation's first steps, and DFT finished it. No distortion of lower symmetry was looked for, except any that an order of spins or orbitals brings, so the crystal may be unstable against one.", "The values with spin–orbit coupling rest on a further run, with no atom moved. All the others leave it out.", "The hull is built from a list of measured and predicted phases of these elements, in the same method. Most of those were relaxed by a learned potential and then loosely by DFT, which in a few left the potential's cell as it was.", "In our tests the cohesive energies of 22 transition metals missed by 0.4 eV per atom on average, and a compound carries its elements' errors in proportion.", "The states at the Fermi level are averaged over about 0.1 eV.", "A label such as Ir1 counts that element's sites, in the structure's order.", "The formation energy is relative to ω-Zr (lower in r²SCAN than its usual form), fcc Ir and grey Sn.", "A real form can lie above another if it is made at high pressure or temperature. DFT can also misrank two forms, as r²SCAN puts rutile above anatase, and hcp Co above bcc.", "r²SCAN puts grey tin, the reference for Sn, about 0.1 eV per atom too far below white tin, the metal (against the real difference in Mehl et al., arXiv:2010.07168). So a metal's formation energy can be about 0.1 eV too high for each Sn atom, as our fit to measured intermetallics also finds, with a wide scatter. That changes its energy above the hull only where elemental Sn is a competing phase."], "values": {"formation_energy_eV_per_atom": -0.814, "energy_above_hull_meV_per_atom": 18, "cohesive_energy_eV_per_atom": 6.17, "band_gap_eV": 0.0, "states_at_fermi_level_per_eV_per_atom": 0.15, "unenhanced_sommerfeld_coefficient_mJ_per_K2_per_mol_of_atoms": 0.35, "density_g_per_cm3": 11.55, "volume_Å3_per_atom": 19.28, "magnetic_order": "none", "formation_energy_with_spin_orbit_eV_per_atom": -0.809, "band_gap_with_spin_orbit_eV": 0.0, "states_at_fermi_level_with_spin_orbit_per_eV_per_atom": 0.15, "dimensions_of_bonding": 3, "is_polar": false, "nearest_neighbours_Å": {"Ir–Sn": 2.7, "Zr–Ir": 2.89}, "neighbours": {"Zr": "5 Ir (1 at 2.89 and 4 at 2.92 Å), 6 Sn (2 at 3.10 and 4 at 3.17 Å) and 2 Zr at 3.75 Å", "Ir1": "6 Sn at 2.70 Å and 3 Zr at 2.89 Å", "Ir2": "3 Sn at 2.72 Å and 6 Zr at 2.92 Å", "Sn": "4 Ir (2 at 2.70 and 2 at 2.72 Å) and 6 Zr (2 at 3.10 and 4 at 3.17 Å)"}, "shortest_distances_of_other_pairs_Å": {"Sn–Sn": 3.38, "Ir–Ir": 3.75}, "lowest_mixture_of_other_formulas": [{"formula": "ZrSn2", "space_group": "Fddd", "share_of_atoms": 0.429, "formation_energy_eV_per_atom": -0.434, "structure_is_from": "the Materials Project"}, {"formula": "Zr2Ir5Sn", "space_group": "Pbam", "share_of_atoms": 0.381, "formation_energy_eV_per_atom": -0.793, "structure_is_by_analogy": true}, {"formula": "ZrIr", "space_group": "Cmcm", "share_of_atoms": 0.191, "formation_energy_eV_per_atom": -0.972, "structure_is_from": "the Materials Project"}], "energy_above_that_mixture_meV_per_atom": -141}, "measured": ["Measured at an unlisted temperature: a = 7.320 Å and c = 3.661 Å (Izvestiya Akademii Nauk SSSR, Neorganicheskie Materialy 24, 1397, 1988; COD 1522948). The relaxed volume is 2.1% larger. In the measured cell, the relaxed fractional coordinates put every atom within 0.02 Å of its measured place.", "Measured: volume 18.88 Å³/atom (diffraction)."], "structure": {"cell": {"a": 7.314, "c": 3.745}, "sites": [["Zr", "3f", 0.3956, 0, 0], ["Ir", "1a", 0, 0, 0], ["Ir", "2d", "1/3", "2/3", 0.5], ["Sn", "3g", 0.7336, 0, 0.5]], "relaxed_in": "r²SCAN", "before_relaxation": {"source": "a measured one from the Crystallography Open Database", "space_group": "P-62m", "cell": {"a": 7.32, "c": 3.661}, "sites": [["Zr", "3f", 0.398, 0, 0], ["Ir", "1a", 0, 0, 0], ["Ir", "2d", "1/3", "2/3", 0.5], ["Sn", "3g", 0.735, 0, 0.5]]}}, "notes_on_the_results": {"notes": ["The crystal lies 18 meV per atom above another structure of this formula, one from the Materials Project in space group P-62c. That structure has a formation energy of −0.832 eV per atom and 19.2 Å³ per atom, and is listed with 18 atoms in its primitive cell. On its own mesh of k-points, that structure's gap is zero in r²SCAN. The Materials Project or the COD lists a sample in that space group.", "The relaxed crystal is itself among the listed phases, one from the Materials Project, and the Materials Project or the COD lists a sample in its space group.", "No lower state came from starting with parallel spins."]}, "run_times": {"relaxation_and_ground_state": ["The learned potential PET-MAD, first guess at the structure, which DFT may not use (9 atoms): 16 s on 4 vCPUs (Intel Xeon).", "r²SCAN single point, 5 runs (9 atoms): from 11 s (250 k-points, light settings) to 42 s (250 k-points, spin-polarised, light settings) on 4 vCPUs, summing to 1.8 min.", "r²SCAN relaxation (9 atoms, 250 k-points, 5 steps): 46 s on 4 vCPUs (Intel Xeon).", "r²SCAN single point with band energies (9 atoms, 297 k-points, bands at 132 k-points): 13 s on 16 vCPUs (AMD EPYC).", "r²SCAN single point with density of states (9 atoms, 128 k-points, 1,024-point k-mesh for the density of states): 15 s on 4 vCPUs (AMD EPYC).", "r²SCAN+SOC single point with density of states (9 atoms, 128 k-points, 1,024-point k-mesh for the density of states): 23 s on 16 vCPUs (AMD EPYC).", "Together these used 22 vCPU-minutes."]}}